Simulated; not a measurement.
{"formula": "Nd7MnBr12", "space_group": "R-3", "property": "orbital make-up of the electronic states", "method": {"name": "r²SCAN+rVV10, with Löwdin's projections of the states", "program": "our DFT code", "known_error": "In our tests on 61 crystals, our DFT code and VASP agreed within 0.05 eV on a centre and 1 point on a share nine times in ten, but another choice of orbitals often changes a share by 10 to 60% of itself, and typically moves a centre by 0.1 eV, or by 0.3 for an early metal's d and 0.7 for a metal's p."}, "notes": ["Our DFT code projects the states on free atoms' orbitals, made orthogonal by Löwdin's method, and our own script averages over energy, so counts and shares are approximate.", "A shell's centre is the mean energy of the middle 80% of its filled states, over all its element's atoms, and its marks are the means around their 10% and 90% points. Its count includes its share of the bonds, so a formally empty shell has one too.", "Energies are from the valence-band top, and states are counted down to −12 eV, or −17 for Nd 5d and Br 4p. A shell may have gaps between its marks, so its centre is a mean and needn't be a level. Weight in a distant band can pull a mark far out, and the centre too.", "The shares of the highest filled and the lowest empty state are means over any states that are degenerate with them. Those within 0.3 eV can differ, since a flatter band nearby can outweigh that state.", "The rest of the states lies in shells that aren't named, such as most elements' outer s, or in no orbital, as between the atoms. Most metals' empty p shells aren't projected on, so their neighbours' counts and shares take in part of that weight.", "The d shell of Nd is wide enough to take in part of the neighbours' states, so its weight in the filled states can be too high.", "These states are calculated without spin–orbit coupling, which would split Br 4p.", "The remaining notes are on the crystal's structure and ground state.", "Nd is calculated as trivalent, with its 4f electrons held in the core, so their moment and levels are left out. Its PAW file is pslibrary's, regenerated with an added f projector that was set by agreement with VASP.", "Nd is really divalent in salts such as its diiodide, but is held trivalent here. So this crystal may really lie above a mixture that holds Nd²⁺.", "Without a U, the gap in r²SCAN+rVV10 of a compound with moments on an open d shell can be several times too narrow.", "r²SCAN+rVV10 can choose the wrong magnetic order, or give one to a crystal that really has none."], "structure": {"cell": {"a": 15.002, "c": 10.356}, "sites": [["Nd", "3a", 0, 0, 0], ["Nd", "18f", 0.0463, 0.1696, 0.3478], ["Mn", "3b", 0, 0, 0.5], ["Br", "18f", 0.02, 0.5883, 0.1634], ["Br", "18f", 0.0495, 0.1806, 0.843]], "relaxed_in": "r²SCAN+rVV10", "starting_structure": "a calculated one from the Alexandria database"}, "values": {"filled_shells": {"Nd 5d": {"electrons_per_atom": 2.0, "centre_eV": -2.88, "lower_mark_eV": -6.4, "upper_mark_eV": -0.1}, "Mn 3d": {"electrons_per_atom": 5.5, "centre_eV": -2.67, "lower_mark_eV": -3.1, "upper_mark_eV": -1.1}, "Br 4p": {"electrons_per_atom": 5.4, "centre_eV": -5.03, "lower_mark_eV": -5.9, "upper_mark_eV": -4.2}}, "shares_within_0.3_eV_of_the_valence_band_top_percent": {"Nd 5d": 75, "Br 4p": 7, "Mn 3d": 1, "the rest": 18}, "shares_within_0.3_eV_of_the_conduction_band_bottom_percent": {"Nd 5d": 81, "Br 4p": 10, "Mn 3d": 4, "the rest": 5}, "shares_of_the_highest_filled_state_percent": {"Nd 5d": 74, "Br 4p": 7, "the rest": 18}, "shares_of_the_lowest_empty_state_percent": {"Nd 5d": 82, "Br 4p": 11, "Mn 3d": 2, "the rest": 5}}, "ground_state": {"method": "r²SCAN+rVV10", "program": "our DFT code", "energy_above_hull_meV_per_atom": 36, "magnetic_order_without_4f_moments": "antiferromagnetic", "kind_of_order_is_decided_in_this_method": false}, "run_times": {"this_property": ["Our DFT code, r²SCAN+rVV10 single point with density of states (40 atoms, 3×3×3 k-mesh, 5×5×5 k-mesh for the density of states, spin-polarised): 1.7 min on 16 vCPUs (AMD EPYC)."]}}